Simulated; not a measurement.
{"formula": "K2SeI2Br4", "space_group": "I4/m", "property": "band gap", "method": {"name": "HSE06, without phonons or spin–orbit coupling, but for the values that name the coupling", "program": "our DFT code", "known_error": "In our tests on 150 semiconductors to which it gave 1 to 4 eV, HSE06 missed the measured gap by 0.3 eV on average, and was up to about 1 eV too narrow in ionic ones."}, "notes": ["The change that spin–orbit coupling makes to the gap is from HSE06 made self-consistent with it.", "In our tests on 16 gaps under 4 eV, HSE06 with the coupling was 0.2 eV narrower than measured on average, and it can be 1 eV narrower in an ionic crystal.", "Coordinates of k are in the reciprocal axes of the conventional cell."], "values": {"band_gap_eV": 2.18, "gap_type": "indirect", "valence_top_at": "zone-boundary point k = (0, 0, 1)", "conduction_bottom_at": "zone-boundary point k = (0.5, 0, 0.5)", "least_direct_gap_eV": 2.44, "least_direct_gap_at": "zone-boundary point k = (0.5, 0, 0.5)", "band_gap_with_spin_orbit_eV": 2.07, "least_direct_gap_with_spin_orbit_eV": 2.25}, "structure": {"cell": {"a": 7.31, "c": 11.234}, "sites": [["K", "4d", 0, 0.5, 0.25], ["Se", "2a", 0, 0, 0], ["I", "4e", 0, 0, 0.2499], ["Br", "8h", 0.1882, 0.3, 0]], "relaxed_in": "r²SCAN+rVV10", "starting_structure": "a calculated one, made by putting other elements into a structure from the Materials Project or the Crystallography Open Database and relaxing it with the learned potential PET-OMat"}, "ground_state": {"method": "r²SCAN+rVV10", "program": "our DFT code", "energy_above_hull_meV_per_atom": 30, "band_gap_eV": 1.75, "band_gap_with_spin_orbit_eV": 1.57, "magnetic_order": "none"}, "repeats": [{"of": "relaxation and ground state", "report": ["VASP relaxed K₂SeI₂Br₄ again in r²SCAN+rVV10, from our DFT code's structure but with its own starting spins, with VASP's own PAW files and energies of the elements. Our DFT code's values are in brackets.", "It has space group I4/m, with a = 7.327 Å (7.310 Å), c = 11.201 Å (11.234 Å), and no atom shifted by more than 0.025 Å within the cell.", "Formation energy: −0.922 eV per atom (−0.920).", "Volume: 33.40 Å³ per atom (33.35).", "Gap in HSE06: 2.14 eV (2.18).", "Gap in r²SCAN+rVV10: 1.70 eV (1.75).", "For the gap, VASP ran HSE06 on a coarse k-mesh. Its gap is corrected by the change in our DFT code's from that mesh to the ground state's, which is −0.02 eV."], "run_times": {"this_calculation": ["The learned potential PET-OMat, finite-difference Hessian to precondition DFT's relaxation (9 atoms): 5 s on 4 vCPUs (AMD EPYC).", "Our DFT code, HSE06 single point with band energies (9 atoms, 2×2×2 k-mesh, bands at 2 k-points): 6 s on 16 vCPUs (Intel Xeon)."]}}], "run_times": {"this_property": ["Our DFT code, HSE06 single point with band energies, 2 runs (9 atoms): 10 s (16 k-points, bands at 1 k-point) and 14 s (32 k-points, bands at 2 k-points) on 16 vCPUs (Intel Xeon).", "Our DFT code, HSE06+SOC single point with band energies (9 atoms, 16 k-points, bands at 1 k-point): 54 s on 16 vCPUs (Intel Xeon).", "Together these used 21 vCPU-minutes."]}}